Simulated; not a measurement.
{"formula": "Ca2NiRhGe4", "space_group": "Amm2", "property": "relaxed structure and formation energy", "method": {"name": "r²SCAN", "program": "dft", "known_error": "On alloys and other crystals with few anions or none in our tests, it missed measured formation enthalpies by 0.05 eV per atom and volumes by 1.5% on average. Its competing phases and elements may have used any of our builds. Put on one zero, their energies agreed within 0.13 meV per atom in nine of ten, but about one magnetic run in fifty ended in another state."}, "notes": ["A learned potential took the relaxation's first steps, and DFT finished it. No distortion of lower symmetry was looked for, except any that an order of spins or orbitals brings, so the crystal may be unstable against one.", "The hull is built from a list of measured and predicted phases of these elements, in the same method. Most of those were relaxed by a learned potential and then loosely by DFT, which in a few left the potential's cell as it was.", "In our tests the cohesive energies of 22 transition metals missed by 0.4 eV per atom on average, and a compound carries its elements' errors in proportion.", "The states at the Fermi level are averaged over about 0.1 eV.", "A label such as Ca1 counts that element's sites, in the structure's order.", "The formation energy is relative to fcc Ca, ferromagnetic fcc Ni, fcc Rh and diamond Ge.", "Our list of phases has no other structure of this formula, so none was compared."], "values": {"formation_energy_eV_per_atom": -0.593, "energy_above_hull_meV_per_atom": 67, "cohesive_energy_eV_per_atom": 4.32, "band_gap_eV": 0.0, "states_at_fermi_level_per_eV_per_atom": 0.37, "unenhanced_sommerfeld_coefficient_mJ_per_K2_per_mol_of_atoms": 0.88, "density_g_per_cm3": 5.99, "volume_Å3_per_atom": 18.46, "magnetic_order": "none", "dimensions_of_bonding": 3, "is_polar": true, "nearest_neighbours_Å": {"Ni–Ge": 2.45, "Rh–Ge": 2.51, "Ca–Ni": 2.96, "Ca–Rh": 2.98}, "neighbours": {"Ca1": "3 Ni (1 at 2.96 and 2 at 3.18 Å), 10 Ge (4 at 3.01, 2 at 3.34 and 4 at 3.35 Å) and 2 Ca at 3.66 Å", "Ca2": "3 Rh (1 at 2.98 and 2 at 3.16 Å), 10 Ge (4 at 3.06, 2 at 3.33 and 4 at 3.43 Å) and 2 Ca at 3.66 Å", "Ni": "6 Ge (2 at 2.45 and 4 at 2.47 Å) and 3 Ca (1 at 2.96 and 2 at 3.18 Å)", "Rh": "6 Ge (4 at 2.51 and 2 at 2.56 Å) and 3 Ca (1 at 2.98 and 2 at 3.16 Å)", "Ge1": "2 Ni at 2.47 Å, 1 Rh at 2.56 Å, 3 Ge (1 at 2.61 and 2 at 2.95 Å) and 5 Ca (2 at 3.06, 1 at 3.34 and 2 at 3.35 Å)", "Ge2": "1 Ni at 2.45 Å, 2 Rh at 2.51 Å, 3 Ge (1 at 2.81 and 2 at 2.95 Å) and 5 Ca (2 at 3.01, 1 at 3.33 and 2 at 3.43 Å)"}, "lowest_mixture_of_other_formulas": [{"formula": "CaNiGe2", "space_group": "Cmcm", "share_of_atoms": 0.5, "formation_energy_eV_per_atom": -0.57, "structure_is_from": "the Materials Project"}, {"formula": "CaRh2Ge2", "space_group": "I4/mmm", "share_of_atoms": 0.312, "formation_energy_eV_per_atom": -0.867, "structure_is_from": "the Materials Project"}, {"formula": "CaGe2", "space_group": "R-3m", "share_of_atoms": 0.188, "formation_energy_eV_per_atom": -0.56, "structure_is_from": "the Materials Project"}], "energy_above_that_mixture_meV_per_atom": 67}, "structure": {"cell": {"a": 6.789, "b": 4.007, "c": 10.858}, "sites": [["Ca", "2a", 0, 0, 0], ["Ca", "2b", 0.5, 0, 0.1264], ["Ni", "2a", 0, 0, 0.273], ["Rh", "2b", 0.5, 0, 0.8521], ["Ge", "4c", 0.1922, 0, 0.7165], ["Ge", "4c", 0.2932, 0, 0.405]], "relaxed_in": "r²SCAN", "before_relaxation": {"source": "a calculated one from the Open Quantum Materials Database", "space_group": "Amm2", "cell": {"a": 6.814, "b": 4.088, "c": 10.775}, "sites": [["Ca", "2a", 0, 0, 0], ["Ca", "2b", 0.5, 0, 0.1324], ["Ni", "2a", 0, 0, 0.2744], ["Rh", "2b", 0.5, 0, 0.857], ["Ge", "4c", 0.1934, 0, 0.7157], ["Ge", "4c", 0.2943, 0, 0.4119]]}}, "notes_on_the_results": {"notes": ["No lower state came from starting with parallel or opposed spins."]}, "run_times": {"relaxation_and_ground_state": ["The learned potential PET-OMat, first guess at the structure, which DFT may not use (8 atoms): 7 s on 4 vCPUs (AMD EPYC).", "r²SCAN single point, 8 runs (8 atoms): from 13 s (72 k-points, spin-polarised) to 29 s (600 k-points) on 4 vCPUs (AMD EPYC), summing to 2.4 min.", "r²SCAN single point, 4 runs (16 atoms, spin-polarised, light settings): from 20 s (120 k-points) to 27 s (150 k-points) on 16 vCPUs (AMD EPYC), summing to 97 s.", "r²SCAN relaxation, 2 runs (8 atoms): 13 s (300 k-points, 7 steps) and 20 s (600 k-points, 5 steps) on 16 vCPUs (AMD EPYC).", "r²SCAN single point with band energies (8 atoms, 300 k-points, bands at 244 k-points): 20 s on 16 vCPUs (AMD EPYC).", "Together these used 50 vCPU-minutes."]}}